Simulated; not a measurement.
{"series": "Mg on Ga in GaAlAs₂", "what_changes": "the dopant's concentration, and with it the shape of its ordered array", "about": "These values are gathered from the members' own records, and the series may have further members that aren't given here. A pair of members is compared in the methods that have both. The methods disagree on it if two put it in opposite orders, each by more than any stated margin, and it's otherwise too close to tell if one is within that margin. Signs are counted likewise. A percentage is null where the mean size is within the margin. Agreement between methods doesn't show that they're right.", "quantities": [{"quantity": "free electrons for each dopant, with holes negative", "methods_and_checks": ["Plane-wave PAW calculations in VASP 6.6.1 (our patched build) of ordered supercells with the undoped lattice, on r²SCAN's structures (with rVV10 in a layered host), with no spin–orbit coupling. Our own script unfolds their bands onto the host's."], "members": [{"member": "3.12% of the Ga sites (3.4×10²⁰ cm⁻³)", "r²SCAN": -1.0, "TASK": -1.0, "LAK": -1.0}, {"member": "6.25% of the Ga sites (6.8×10²⁰ cm⁻³)", "note": "In TASK and LAK a band edge isn't well defined.", "HSE06": -1.0, "r²SCAN": -1.0, "TASK": -1.0, "LAK": -1.0}, {"member": "12.5% of the Ga sites (1.4×10²¹ cm⁻³)", "HSE06": -1.0, "r²SCAN": -1.0, "TASK": -1.0, "LAK": -1.0}], "agreement": {"margin": 0.15, "all methods": {"on_each_member's_sign": {"agree": 3, "disagree": 0}, "on_each_pair's_order": {"agree": 0, "disagree": 0, "too_close_to_tell": 3}}, "TASK against r²SCAN": {"on_each_member's_sign": {"agree": 3, "disagree": 0}, "on_each_pair's_order": {"agree": 0, "disagree": 0, "too_close_to_tell": 3}, "mean_difference": 0.0, "mean_absolute_difference_as_percent_of_the_mean_size": 0.0, "mean_absolute_difference_in_changes_between_members_as_percent_of_their_mean_size": null}, "LAK against r²SCAN": {"on_each_member's_sign": {"agree": 3, "disagree": 0}, "on_each_pair's_order": {"agree": 0, "disagree": 0, "too_close_to_tell": 3}, "mean_difference": 0.0, "mean_absolute_difference_as_percent_of_the_mean_size": 0.0, "mean_absolute_difference_in_changes_between_members_as_percent_of_their_mean_size": null}, "HSE06 against r²SCAN": {"on_each_member's_sign": {"agree": 2, "disagree": 0}, "on_each_pair's_order": {"agree": 0, "disagree": 0, "too_close_to_tell": 1}, "mean_difference": 0.0, "mean_absolute_difference_as_percent_of_the_mean_size": 0.0, "mean_absolute_difference_in_changes_between_members_as_percent_of_their_mean_size": null}}}, {"quantity": "the change in the gap between the host's band edges, at the undoped lattice, in eV", "methods_and_checks": ["Plane-wave PAW calculations in VASP 6.6.1 (our patched build) of ordered supercells with the undoped lattice, on r²SCAN's structures (with rVV10 in a layered host), with no spin–orbit coupling. Our own script unfolds their bands onto the host's. None of these functionals has the carriers' dynamical screening, which narrows a real doped crystal's gap, and only the hybrid has part of their exchange. The gap's narrowing by carriers missed our check: for Si in β-Ga₂O₃ and Zn in GaAs, HSE06 gave only about 12% of that inferred from measurements, and the meta-GGAs about 5%. For 11 isovalent dopants in tetrahedral hosts and In₂O₃, HSE06's change of gap, with the lattice free, always had the measured sign, and a median error of 0.02 eV, or 18% (15 to 34% in the meta-GGAs). It missed our check on the differences between one host's dopants. The array's shape matters. For 147 dopants in two shapes of cell, scaled to one concentration, r²SCAN's change of gap differed by a median of 0.012 eV (28% of it), and for one in ten by over 0.04 eV, or more than its own size. The edges are the host's own, at Γ and at R, and each is the mean of any states that the dopant splits, at one k-point of the cell. Its own states, a split-off one or another valley may lie further into the gap."], "members": [{"member": "3.12% of the Ga sites (3.4×10²⁰ cm⁻³)", "r²SCAN": 0.01, "TASK": 0.011, "LAK": 0.002}, {"member": "6.25% of the Ga sites (6.8×10²⁰ cm⁻³)", "note": "In TASK and LAK a band edge isn't well defined.", "HSE06": -0.005, "r²SCAN": 0.019}, {"member": "12.5% of the Ga sites (1.4×10²¹ cm⁻³)", "HSE06": 0.122, "r²SCAN": 0.141, "TASK": 0.15, "LAK": 0.122}], "agreement": {"margin": 0.01, "all methods": {"on_each_member's_sign": {"agree": 1, "disagree": 0, "too_close_to_tell": 2}, "on_each_pair's_order": {"agree": 2, "disagree": 0}}, "TASK against r²SCAN": {"on_each_member's_sign": {"agree": 1, "disagree": 0, "too_close_to_tell": 1}, "on_each_pair's_order": {"agree": 1, "disagree": 0}, "mean_difference": 0.005, "mean_absolute_difference_as_percent_of_the_mean_size": 6.6, "mean_absolute_difference_in_changes_between_members_as_percent_of_their_mean_size": 6.1}, "LAK against r²SCAN": {"on_each_member's_sign": {"agree": 1, "disagree": 0, "too_close_to_tell": 1}, "on_each_pair's_order": {"agree": 1, "disagree": 0}, "mean_difference": -0.0135, "mean_absolute_difference_as_percent_of_the_mean_size": 17.9, "mean_absolute_difference_in_changes_between_members_as_percent_of_their_mean_size": 8.4}, "HSE06 against r²SCAN": {"on_each_member's_sign": {"agree": 1, "disagree": 0, "too_close_to_tell": 1}, "on_each_pair's_order": {"agree": 1, "disagree": 0}, "mean_difference": -0.0215, "mean_absolute_difference_as_percent_of_the_mean_size": 26.9, "mean_absolute_difference_in_changes_between_members_as_percent_of_their_mean_size": 4.1}}}, {"quantity": "the change in the gap once the lattice is free, in eV", "methods_and_checks": ["Plane-wave PAW calculations in VASP 6.6.1 (our patched build) of ordered supercells with the undoped lattice, on r²SCAN's structures (with rVV10 in a layered host), with no spin–orbit coupling. Our own script unfolds their bands onto the host's. None of these functionals has the carriers' dynamical screening, which narrows a real doped crystal's gap, and only the hybrid has part of their exchange. The gap's narrowing by carriers missed our check: for Si in β-Ga₂O₃ and Zn in GaAs, HSE06 gave only about 12% of that inferred from measurements, and the meta-GGAs about 5%. For 11 isovalent dopants in tetrahedral hosts and In₂O₃, HSE06's change of gap, with the lattice free, always had the measured sign, and a median error of 0.02 eV, or 18% (15 to 34% in the meta-GGAs). It missed our check on the differences between one host's dopants. The array's shape matters. For 147 dopants in two shapes of cell, scaled to one concentration, r²SCAN's change of gap differed by a median of 0.012 eV (28% of it), and for one in ten by over 0.04 eV, or more than its own size. The edges are the host's own, at Γ and at R, and each is the mean of any states that the dopant splits, at one k-point of the cell. Its own states, a split-off one or another valley may lie further into the gap. To that is added the undoped host's change of gap, in r²SCAN, under the strain that would free the doped cell."], "members": [{"member": "3.12% of the Ga sites (3.4×10²⁰ cm⁻³)", "r²SCAN": 0.002, "TASK": 0.002, "LAK": -0.006}, {"member": "6.25% of the Ga sites (6.8×10²⁰ cm⁻³)", "note": "In TASK and LAK a band edge isn't well defined.", "HSE06": -0.022, "r²SCAN": 0.003}, {"member": "12.5% of the Ga sites (1.4×10²¹ cm⁻³)", "HSE06": 0.091, "r²SCAN": 0.11, "TASK": 0.119, "LAK": 0.091}], "agreement": {"margin": 0.01, "all methods": {"on_each_member's_sign": {"agree": 1, "disagree": 0, "too_close_to_tell": 2}, "on_each_pair's_order": {"agree": 2, "disagree": 0}}, "TASK against r²SCAN": {"on_each_member's_sign": {"agree": 1, "disagree": 0, "too_close_to_tell": 1}, "on_each_pair's_order": {"agree": 1, "disagree": 0}, "mean_difference": 0.0045, "mean_absolute_difference_as_percent_of_the_mean_size": 8.0, "mean_absolute_difference_in_changes_between_members_as_percent_of_their_mean_size": 8.3}, "LAK against r²SCAN": {"on_each_member's_sign": {"agree": 1, "disagree": 0, "too_close_to_tell": 1}, "on_each_pair's_order": {"agree": 1, "disagree": 0}, "mean_difference": -0.0135, "mean_absolute_difference_as_percent_of_the_mean_size": 24.1, "mean_absolute_difference_in_changes_between_members_as_percent_of_their_mean_size": 10.2}, "HSE06 against r²SCAN": {"on_each_member's_sign": {"agree": 1, "disagree": 0, "too_close_to_tell": 1}, "on_each_pair's_order": {"agree": 1, "disagree": 0}, "mean_difference": -0.022, "mean_absolute_difference_as_percent_of_the_mean_size": 38.9, "mean_absolute_difference_in_changes_between_members_as_percent_of_their_mean_size": 5.6}}}, {"quantity": "the Fermi level's depth into the valence band, in eV", "methods_and_checks": ["Plane-wave PAW calculations in VASP 6.6.1 (our patched build) of ordered supercells with the undoped lattice, on r²SCAN's structures (with rVV10 in a layered host), with no spin–orbit coupling. Our own script unfolds their bands onto the host's. The rise of the absorption edge, or of the Fermi level over the valence edge, missed our check: for 10 donors in oxides and GaN, HSE06's was always above the measured one, by a median of 0.24 eV, or 82%, and the meta-GGAs' by 0.23 to 0.29 eV. It had the right order in 39 of the 41 pairs of one lab's samples that differ by over 0.05 eV. Between two shapes of cell, for 120 donors and acceptors in r²SCAN, the dopant's effect on the Fermi level differed by a median of 0.006 eV (2% of its depth), and for one in ten by over 0.04 eV (9%). Its effect on the mass differed by under 4% of the mass for nine in ten."], "members": [{"member": "3.12% of the Ga sites (3.4×10²⁰ cm⁻³)", "r²SCAN": 0.114, "TASK": 0.117, "LAK": 0.112}, {"member": "6.25% of the Ga sites (6.8×10²⁰ cm⁻³)", "note": "In TASK and LAK a band edge isn't well defined.", "HSE06": 0.19, "r²SCAN": 0.174, "TASK": 0.18, "LAK": 0.174}, {"member": "12.5% of the Ga sites (1.4×10²¹ cm⁻³)", "HSE06": 0.26, "r²SCAN": 0.249, "TASK": 0.255, "LAK": 0.247}], "agreement": {"margin": 0.03, "all methods": {"on_each_member's_sign": {"agree": 3, "disagree": 0}, "on_each_pair's_order": {"agree": 3, "disagree": 0}}, "TASK against r²SCAN": {"on_each_member's_sign": {"agree": 3, "disagree": 0}, "on_each_pair's_order": {"agree": 3, "disagree": 0}, "mean_difference": 0.005, "mean_absolute_difference_as_percent_of_the_mean_size": 2.8, "mean_absolute_difference_in_changes_between_members_as_percent_of_their_mean_size": 2.2}, "LAK against r²SCAN": {"on_each_member's_sign": {"agree": 3, "disagree": 0}, "on_each_pair's_order": {"agree": 3, "disagree": 0}, "mean_difference": -0.00133, "mean_absolute_difference_as_percent_of_the_mean_size": 0.7, "mean_absolute_difference_in_changes_between_members_as_percent_of_their_mean_size": 1.5}, "HSE06 against r²SCAN": {"on_each_member's_sign": {"agree": 2, "disagree": 0}, "on_each_pair's_order": {"agree": 1, "disagree": 0}, "mean_difference": 0.0135, "mean_absolute_difference_as_percent_of_the_mean_size": 6.4, "mean_absolute_difference_in_changes_between_members_as_percent_of_their_mean_size": 6.7}}}, {"quantity": "the holes' optical mass, in free electron masses", "methods_and_checks": ["Plane-wave PAW calculations in VASP 6.6.1 (our patched build) of ordered supercells with the undoped lattice, on r²SCAN's structures (with rVV10 in a layered host), with no spin–orbit coupling. Our own script unfolds their bands onto the host's. The masses missed our check against measured plasma energies: for 10 pairs of host and dopant, HSE06's median error was 32%, and the meta-GGAs' 19 to 34%. In HSE06, Mo in In₂O₃ got no mass, and counts as a miss. P in Ge was within 1%, Sn in In₂O₃ about 10% too light, C in GaAs 45% too heavy, and Nb in SrTiO₃ 65% too light. Two labs' masses for Al in ZnO themselves differ by a factor of 1.8. Between two shapes of cell, for 120 donors and acceptors in r²SCAN, the dopant's effect on the Fermi level differed by a median of 0.006 eV (2% of its depth), and for one in ten by over 0.04 eV (9%). Its effect on the mass differed by under 4% of the mass for nine in ten."], "members": [{"member": "3.12% of the Ga sites (3.4×10²⁰ cm⁻³)", "r²SCAN": 0.487, "TASK": 0.486, "LAK": 0.507}, {"member": "6.25% of the Ga sites (6.8×10²⁰ cm⁻³)", "note": "In TASK and LAK a band edge isn't well defined.", "HSE06": 0.483, "r²SCAN": 0.504, "TASK": 0.5, "LAK": 0.519}, {"member": "12.5% of the Ga sites (1.4×10²¹ cm⁻³)", "HSE06": 0.529, "r²SCAN": 0.556, "TASK": 0.553, "LAK": 0.574}], "agreement": {"margin": 0.04, "all methods": {"on_each_member's_sign": {"agree": 3, "disagree": 0}, "on_each_pair's_order": {"agree": 2, "disagree": 0, "too_close_to_tell": 1}}, "TASK against r²SCAN": {"on_each_member's_sign": {"agree": 3, "disagree": 0}, "on_each_pair's_order": {"agree": 2, "disagree": 0, "too_close_to_tell": 1}, "mean_difference": -0.00267, "mean_absolute_difference_as_percent_of_the_mean_size": 0.5, "mean_absolute_difference_in_changes_between_members_as_percent_of_their_mean_size": 4.3}, "LAK against r²SCAN": {"on_each_member's_sign": {"agree": 3, "disagree": 0}, "on_each_pair's_order": {"agree": 2, "disagree": 0, "too_close_to_tell": 1}, "mean_difference": 0.0177, "mean_absolute_difference_as_percent_of_the_mean_size": 3.4, "mean_absolute_difference_in_changes_between_members_as_percent_of_their_mean_size": 7.2}, "HSE06 against r²SCAN": {"on_each_member's_sign": {"agree": 2, "disagree": 0}, "on_each_pair's_order": {"agree": 1, "disagree": 0}, "mean_difference": -0.024, "mean_absolute_difference_as_percent_of_the_mean_size": 4.5, "mean_absolute_difference_in_changes_between_members_as_percent_of_their_mean_size": 11.5}}}, {"quantity": "the holes' optical mass over that of the undoped host's rigid bands with as many, less one, in %", "methods_and_checks": ["Plane-wave PAW calculations in VASP 6.6.1 (our patched build) of ordered supercells with the undoped lattice, on r²SCAN's structures (with rVV10 in a layered host), with no spin–orbit coupling. Our own script unfolds their bands onto the host's. Between two shapes of cell, for 120 donors and acceptors in r²SCAN, the dopant's effect on the Fermi level differed by a median of 0.006 eV (2% of its depth), and for one in ten by over 0.04 eV (9%). Its effect on the mass differed by under 4% of the mass for nine in ten."], "members": [{"member": "3.12% of the Ga sites (3.4×10²⁰ cm⁻³)", "r²SCAN": 6.0, "TASK": 6.0, "LAK": 6.0}, {"member": "6.25% of the Ga sites (6.8×10²⁰ cm⁻³)", "note": "In TASK and LAK a band edge isn't well defined.", "HSE06": 4.0, "r²SCAN": 5.0, "TASK": 6.0, "LAK": 5.0}, {"member": "12.5% of the Ga sites (1.4×10²¹ cm⁻³)", "HSE06": 8.0, "r²SCAN": 10.0, "TASK": 11.0, "LAK": 10.0}], "agreement": {"margin": 8.0, "all methods": {"on_each_member's_sign": {"agree": 0, "disagree": 0, "too_close_to_tell": 3}, "on_each_pair's_order": {"agree": 0, "disagree": 0, "too_close_to_tell": 3}}, "TASK against r²SCAN": {"on_each_member's_sign": {"agree": 1, "disagree": 0, "too_close_to_tell": 2}, "on_each_pair's_order": {"agree": 0, "disagree": 0, "too_close_to_tell": 3}, "mean_difference": 0.667, "mean_absolute_difference_as_percent_of_the_mean_size": null, "mean_absolute_difference_in_changes_between_members_as_percent_of_their_mean_size": null}, "LAK against r²SCAN": {"on_each_member's_sign": {"agree": 1, "disagree": 0, "too_close_to_tell": 2}, "on_each_pair's_order": {"agree": 0, "disagree": 0, "too_close_to_tell": 3}, "mean_difference": 0.0, "mean_absolute_difference_as_percent_of_the_mean_size": null, "mean_absolute_difference_in_changes_between_members_as_percent_of_their_mean_size": null}, "HSE06 against r²SCAN": {"on_each_member's_sign": {"agree": 0, "disagree": 0, "too_close_to_tell": 2}, "on_each_pair's_order": {"agree": 0, "disagree": 0, "too_close_to_tell": 1}, "mean_difference": -1.5, "mean_absolute_difference_as_percent_of_the_mean_size": null, "mean_absolute_difference_in_changes_between_members_as_percent_of_their_mean_size": null}}}, {"quantity": "the lattice's mean linear strain over the dopants' density, in Å³", "methods_and_checks": ["r²SCAN in VASP 6.6.1 (our patched build): the stress of an ordered supercell, relaxed at the undoped lattice, over the host's stiffness. Against measured lattices, for 17 dopants in Si, Ge, diamond, GaAs, GaSb and two oxides, the median error in the strain over the dopants' density was 0.25 Å³, or 9%, with every sign right, which passed our check. In those oxides, Nb's in SrTiO₃ was 1% too large, and Sn's in In₂O₃ 37% too small. It has no layered host."], "members": [{"member": "3.12% of the Ga sites (3.4×10²⁰ cm⁻³)", "r²SCAN": 2.32}, {"member": "6.25% of the Ga sites (6.8×10²⁰ cm⁻³)", "note": "In TASK and LAK a band edge isn't well defined.", "r²SCAN": 2.31}, {"member": "12.5% of the Ga sites (1.4×10²¹ cm⁻³)", "r²SCAN": 2.31}]}]}